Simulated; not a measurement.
{"step": "SiH3CH3* → CH3* + SiH3*", "face": "Mo(110)", "about": "Part of a network of reactions for the thermal atomic layer deposition of Mo on itself. The slab was cut from the crystal at rev-vdW-DF2's lattice (a = 3.149 Å), and is 6.7 Å thick, with its lowest 50% of atoms held. In rev-vdW-DF2's tests of this slab with Cl, CO and an adatom, a finer k-mesh than the energies' moved an energy of adsorption by up to 0.03 eV (1.5%), a wider cell (where the site was the same) by 0.02 eV (0.8%), and more held layers by 0.02 eV (0.9%), where the percentages are of those energies' mean size. ", "method": "Plane-wave PAW DFT in our DFT code. rev-vdW-DF2 made the structures and vibrations, from starts that learned potentials proposed, and r²SCAN+rVV10, optB88-vdW and RPBE are single points on those structures. optB88-vdW is close kin to rev-vdW-DF2, so their agreement shows little, and RPBE has no dispersion, so it binds large fragments too weakly. A star marks what is adsorbed. Each fragment is alone in its cell on a clean face, where a film that grows is crowded and rough. Energies are electronic, with no zero-point energy unless they say so. The slab is Mo64, with its lowest 32 atoms held, in a cell of 1.12 nm² by 25 Å, with a dipole correction. Its k-mesh is 2×2 shifted for structures and 3×3 for energies, which are extrapolated from a Gaussian smearing of 0.2 eV. Each energy had a search for lower electronic states. rev-vdW-DF2's also tested for a magnet, and the other methods have spin only where it found one. Wavenumbers are with the slab held still, so by the reduced mass the stretch of a bond to one of its atoms is too low, by up to about half where that atom is much the lighter. Reactants and products are each at their lowest found, and apart, from runs that aren't among those timed here. For a metal complex that any cycle doses, a whole silane, H2, O2, O3 and N2O, that is only among the forms in which it lands from the gas. Free molecules and solids were relaxed in rev-vdW-DF2 too, in cells and meshes of their own, and each method has one cutoff for them and the slab. Atoms count as bonded within 1.22 times the sum of their covalent radii plus 0.1 Å, and hollows of different stacking aren't told apart.", "search": "The learned potential PET-MAD began 36 scans and 80 guesses with the bonds half made, and refined the lowest. Another learned potential climbed from 32 copies of the lowest tops. A second search began from a low pose of SiH3CH3* that DFT had relaxed. DFT tried 2 of the lowest paths, and a lower one may exist. Moves between sites and conformers are taken to be faster than the step. One calculator jumped between all these structures, which is the likely cause of any warning on its trajectory's energy.", "known_errors": ["Against 15 barriers of small molecules on Ru, Rh, Ir and NiAl, derived from measurements (three are those of functionals that match molecular beams, one of them RPBE), the mean absolute error was 0.41 eV (46% of the mean size) in rev-vdW-DF2, 0.50 (55%) in r²SCAN+rVV10, 0.35 (39%) in optB88-vdW and 0.16 (18%) in RPBE. On average rev-vdW-DF2 put the 7 from the gas 0.56 eV (77%) too low, the 5 splittings on the surface 0.29 eV (31%) too low and the 3 recombinations 0.28 eV (22%) too high. In rev-vdW-DF2, 29 differences between them of over 0.2 eV (0.87 on average) were 58% off, and 86% had the right sign. So rev-vdW-DF2 missed our pass mark (0.2 eV and 25%, with differences under 50% off and 85% right in sign). RPBE met it. Trends between faces are barely tested. No measured case had a halogen, a precursor or a large ligand, or was on Mo or a silicide.", "A random 162 steps were searched again on PET-MAD alone, about three times as hard and from another seed. In rev-vdW-DF2 its top was over 0.1 eV lower (about 14% of a typical barrier) in 24, and that much higher in 11. Only 10 of the lower ones were converged saddles that lead to the products, and those were at most 0.5 eV lower.", "As a test of the program alone, VASP made r²SCAN+rVV10 single points on the same structures for 1099 steps of smaller fragments without spin. Its barriers differed from our DFT code's by a mean 0.004 eV (0.6% of their mean size), and by at most 0.03."], "outcome": "The top is a saddle that was converged on DFT's forces, with a negative curvature along its mode. DFT relaxations from its two sides gave the structures before and after it. Those could stop at 0.05 eV/Å, so either may be a shelf and no true minimum.", "top_above_the_reactants_eV": {"rev-vdW-DF2": 0.5, "r²SCAN+rVV10": 0.53, "optB88-vdW": 0.53, "RPBE": 0.53, "range": "0.03 eV, 6% of their mean size (0.03 eV without RPBE)"}, "top_above_the_free_molecule_eV": {"rev-vdW-DF2": -1.53, "r²SCAN+rVV10": -1.79, "optB88-vdW": -1.35, "RPBE": -0.66, "range": "1.13 eV, 85% of their mean size (0.44 eV without RPBE)", "signs": "agree"}, "reaction_energy_eV": {"rev-vdW-DF2": -0.55, "r²SCAN+rVV10": -0.6, "optB88-vdW": -0.48, "RPBE": -0.4, "range": "0.20 eV, 39% of their mean size (0.12 eV without RPBE)", "signs": "agree"}, "rates": {"about": "By transition-state theory, at kT/h over the highest in free energy of the top and the two sides, with no tunnelling, diffusion or count of equivalent paths. Where two fragments meet, a constant is per site, and is to be multiplied by both coverages. The adsorbate's atoms vibrate harmonically on a rigid slab, with imaginary modes and those under 50 cm⁻¹ raised to that, which understates the entropy of what is loosely bound.", "°C": [200, 300, 400], "forward": {"rev-vdW-DF2_zero_point_change_to_the_top_eV": -0.06, "rev-vdW-DF2_prefactor_over_the_top_at_300_°C_per_s": "9.4e+12", "log10_rate_constant_per_s": {"rev-vdW-DF2": [8.2, 9.1, 9.7], "r²SCAN+rVV10": [7.9, 8.9, 9.5], "optB88-vdW": [7.9, 8.9, 9.5], "RPBE": [7.9, 8.8, 9.5], "range": [0.3, 0.3, 0.2], "range_without_RPBE": [0.3, 0.2, 0.2]}}, "backward": {"rev-vdW-DF2_zero_point_change_to_the_top_eV": 0.02, "rev-vdW-DF2_prefactor_over_the_top_at_300_°C_per_s": "1.7e+13", "log10_rate_constant_per_s": {"rev-vdW-DF2": [1.7, 3.8, 5.2], "r²SCAN+rVV10": [0.8, 3.0, 4.6], "optB88-vdW": [2.2, 4.1, 5.5], "RPBE": [2.9, 4.8, 6.1], "range": [2.1, 1.8, 1.5], "range_without_RPBE": [1.4, 1.1, 0.9]}}, "from_the_gas": {"about": "Of an ideal gas that is trapped at every collision, and then either leaves or takes this step, on 15 sites a nm².", "collisions_per_site_and_s_at_10_Pa": [12000.0, 11000.0, 10000.0], "log10_chance_per_collision": {"rev-vdW-DF2": [0.0, 0.0, 0.0], "r²SCAN+rVV10": [0.0, 0.0, 0.0], "optB88-vdW": [0.0, 0.0, 0.0], "RPBE": [0.0, 0.0, 0.0], "range": [0.0, 0.0, 0.0], "range_without_RPBE": [0.0, 0.0, 0.0]}}}, "in_rev-vdW-DF2": {"apart": {"SiH3CH3*": "Si to 3 Mo; H to 1 Mo (×2)", "CH3*": "C to 3 Mo", "SiH3*": "Si to 3 Mo; H to 1 Mo (×2)"}, "along_the_path": {"before": {"eV_against_the_top_on_the_structures_mesh": -0.46, "parting_C1–Si5_Å": 1.92, "bonded": "Si to 3 Mo; H to 1 Mo (×2)"}, "top": {"eV_against_the_top_on_the_structures_mesh": 0.0, "parting_C1–Si5_Å": 2.45, "bonded": "C to 1 Mo; Si to 4 Mo; H to 1 Mo (×2)"}, "after": {"eV_against_the_top_on_the_structures_mesh": -1.03, "parting_C1–Si5_Å": 4.28, "bonded": "C to 3 Mo; Si to 3 Mo; H to 1 Mo (×2)"}}, "at_the_top": {"bonds_to_the_slab_Å": {"C1–Mo(s)": [2.34], "Si5–Mo(s)": [2.47, 2.47, 2.69, 3.1], "H7–Mo(s)": [1.81], "H8–Mo(s)": [1.81]}, "own_bonds_Å": {"C1–H2": 1.1, "C1–H3": 1.11, "C1–H4": 1.1, "Si5–H6": 1.49, "Si5–H7": 1.77, "Si5–H8": 1.78}, "bader_charge_e": -0.79, "bader_charges_e": {"C1": -0.45, "H2": 0.01, "H3": 0.0, "H4": 0.01, "Si5": 1.2, "H6": -0.62, "H7": -0.47, "H8": -0.47}, "work_function_eV": {"clean": 4.84, "with_it": 4.61}, "d_band_centre_of_the_bonded_atoms_when_clean_eV": -0.21, "largest_move_of_a_slab_atom_Å": 0.14, "wavenumbers_cm-1": "291i 99 116 182 209 300 314 347 357 466 641 659 661 873 928 1141 1374 1379 1576 1589 2162 2827 2940 3002", "structure_Å": "C1 0.00 0.00 2.45; H2 -0.33 -0.87 3.04; H3 -0.90 0.63 2.33; H4 0.70 0.61 3.04; Si5 1.96 -1.37 1.90; H6 2.13 -1.49 3.37; H7 0.95 -2.83 1.83; H8 3.00 0.07 1.83; Mo(s) 0.30 -0.20 0.13; Mo(s) 1.23 -2.83 0.04; Mo(s) 3.98 -2.80 0.04; Mo(s) 3.09 -0.20 0.04"}}, "doubts": ["Some of these results are doubtful; see the notes after them."], "notes_on_the_results": {"doubts": ["On PET-MAD the molecule broke as it landed in 38 of 40 tries, so it probably also has a faster way to split than this one."]}, "run_times": ["a search for a fragment's poses with the learned potential PET-MAD (72 atoms): 267 s on 16 vCPUs (Intel Xeon).", "a search for a step's saddles with the learned potential PET-MAD, 2 runs (72 atoms): 1,365 to 2,270 s each on 16 vCPUs (AMD EPYC).", "rev-vdW-DF2 search for a saddle and its ends in our DFT code, with the learned potential PET-MAD choosing the steps, 2 runs (72 atoms): 487 to 887 s each on 16 vCPUs (AMD EPYC).", "rev-vdW-DF2 relaxation of a slab in our DFT code (64 atoms): 29 s on 16 vCPUs (AMD EPYC).", "rev-vdW-DF2 single point on a slab in our DFT code, with a search for lower electronic states, 3 runs (64 to 72 atoms): 20 to 741 s each on 16 vCPUs (AMD EPYC, Intel Xeon).", "r²SCAN+rVV10 single point on a slab in our DFT code, with a search for lower electronic states, 2 runs (64 to 72 atoms): 166 to 173 s each on 16 vCPUs (AMD EPYC).", "optB88-vdW single point on a slab in our DFT code, with a search for lower electronic states, 2 runs (64 to 72 atoms): 41 to 58 s each on 16 vCPUs (AMD EPYC).", "RPBE single point on a slab in our DFT code, with a search for lower electronic states, 2 runs (64 to 72 atoms): 45 to 88 s each on 16 vCPUs (AMD EPYC, Intel Xeon).", "searches for saddles and their ends with a learned potential, and not DFT (72 atoms): 15 s on one shared H100.", "rev-vdW-DF2 relaxation of a held top in our DFT code, with the learned potential PET-MAD choosing the steps (72 atoms): 139 s on 16 vCPUs (AMD EPYC).", "rev-vdW-DF2 force constants of an adsorbate by finite differences in our DFT code, 2 runs (72 atoms): 424 to 608 s each on 16 vCPUs (AMD EPYC, Intel Xeon)."]}